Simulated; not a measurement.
{"formula": "Sc4Co2RuGa", "space_group": "R-3m", "property": "Mössbauer parameters", "of": {"nucleus": "99Ru"}, "method": {"name": "r²SCAN", "program": "dft", "known_error": "In our tests its isomer shifts missed 11 measured ones by 0.06 mm/s on average, of a range of 1.9."}, "notes": ["The parameters are for atoms at rest. Velocities are for the γ ray of 89.4 keV. The coupling is eQVzz, for the excited level's tabulated quadrupole moment Q of +231 mb (Stone, IAEA, INDC(NDS)-0833, 2021).", "The hyperfine field rests on the calculated magnetic order, leaves out its orbital and dipolar parts, which can be as large, and isn't given as a value. In our tests on two oxides, with parallel spins, it was 0.9 and 2.9 times the measured one.", "The isomer shift is against Ru metal, from the density at the nucleus by a straight line that is fitted to the measured shifts of 11 sites. Four of those are complex ions, which we calculated in salts of our own choice. We haven't compared this nucleus's calculated couplings with measured ones.", "The gradients are those of the magnetic state, whose order, uneven filling of the orbitals or slight distortion can give a site a gradient or an asymmetry that the structure's symmetry forbids.", "The remaining notes are on the crystal's structure and ground state.", "r²SCAN puts the magnetic metals Cr, Fe and Co too low in energy beside many of their compounds, so one that has been made can seem unstable, most of all where that element is among its competing phases.", "r²SCAN can give a metal moments that are too large, or that the real one lacks, and can choose the wrong order."], "caution": "The crystal's structure or ground state is in some doubt; see the notes after the results.", "values": {"sites": {"Ru": {"isomer_shift_mm_per_s": 0.1, "quadrupole_coupling_mm_per_s": 0.25, "Vzz_1e21_V_per_m2": 3.18, "asymmetry": 0.27, "Vzz_axis": "at 14° to its shortest bond (to Sc)", "contact_hyperfine_field_T": null}}}, "structure": {"cell": {"a": 4.555, "c": 22.362}, "sites": [["Sc", "6c", 0, 0, 0.1201], ["Sc", "6c", 0, 0, 0.3712], ["Co", "6c", 0, 0, 0.2487], ["Ru", "3a", 0, 0, 0], ["Ga", "3b", 0, 0, 0.5]], "relaxed_in": "r²SCAN", "starting_structure": "a calculated one from the Alexandria database"}, "ground_state": {"method": "r²SCAN", "program": "dft", "energy_above_hull_meV_per_atom": 14, "magnetic_order": "antiferromagnetic"}, "notes_on_the_results": {"notes": ["At Ru the calculation gives a contact hyperfine field of size 6.4 T.", "By Löwdin's projections, Ru's d orbitals hold 7.63 electrons, and dxy + dx²−y² − (dxz + dyz)/2 − dz² is +0.04, with z along the axis of Vzz. These counts move charge from anions to cations, so they compare only between sites with like neighbours, and to about 0.03 electron. A positive imbalance makes Vzz more positive, but uneven p orbitals, which aren't counted, often outweigh it.", "The remaining notes are on the crystal's structure and ground state.", "In its magnetic order, a distortion shifts atoms by up to 0.02 Å, which is averaged out in the structure that is given."]}, "run_times": {"this_property": ["r²SCAN single point with electric field gradients, 2 runs (16 atoms, spin-polarised): 2.0 min (384 k-points) and 2.3 min (768 k-points) on 16 vCPUs (Intel Xeon).", "r²SCAN single point (16 atoms, 384 k-points, spin-polarised): 88 s on 16 vCPUs (Intel Xeon).", "Together these used 92 vCPU-minutes."]}}